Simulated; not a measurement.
{"formula": "Ba8Fe8O21", "space_group": "P1", "property": "refractive index and optical absorption", "method": {"name": "r²SCAN+U by independent particles, moved to HSE06's gap, without excitons, local fields, phonons or spin–orbit coupling", "program": "dft", "known_error": "We have no test on magnets, and in our tests on 54 other crystals with direct gaps over 1.2 eV, it missed the refractive index measured below the gap by 3% on average."}, "notes": ["In a magnet one shift for all transitions is crude, and those within an ion's own shell, which colour many such crystals, are missing.", "HSE06 can hold up moments and open a false gap in a compound that is really a metal, as many with one d electron or a mixed valence are.", "The onsets share the error of HSE06's gap. In our tests on 44 magnetic insulators of 3d metals, HSE06 missed the measured gap, mostly an edge of absorption, by 0.7 eV on average, and was usually too wide.", "Coordinates of k are in the reciprocal axes of the conventional cell.", "The remaining notes are on the crystal's structure and ground state.", "In our tests on oxides, the gap in r²SCAN with a U missed measured ones by 0.5 eV on average, and was about as often too wide as too narrow.", "r²SCAN+U can choose the wrong magnetic order, or give one to a crystal that really has none."], "caution": "The crystal's structure or ground state is in some doubt; see the notes after the results.", "structure": {"cell": {"a": 5.707, "b": 5.734, "c": 18.925, "alpha": 81.76, "beta": 88.41, "gamma": 60.37}, "sites": [["Ba", "1a", 0, 0, 0], ["Ba", "1a", 0.0742, 0.777, 0.3661], ["Ba", "1a", 0.2242, 0.5121, 0.7516], ["Ba", "1a", 0.3641, 0.2564, 0.1219], ["Ba", "1a", 0.4435, 0.0304, 0.4864], ["Ba", "1a", 0.63, 0.746, 0.8756], ["Ba", "1a", 0.7194, 0.5178, 0.2439], ["Ba", "1a", 0.8022, 0.2912, 0.6109], ["Fe", "1a", 0.0642, 0.8436, 0.1882], ["Fe", "1a", 0.1648, 0.6377, 0.549], ["Fe", "1a", 0.3067, 0.3841, 0.9384], ["Fe", "1a", 0.3889, 0.147, 0.3088], ["Fe", "1a", 0.3979, 0.961, 0.6748], ["Fe", "1a", 0.6567, 0.6759, 0.05], ["Fe", "1a", 0.7415, 0.4169, 0.4187], ["Fe", "1a", 0.9647, 0.1057, 0.8286], ["O", "1a", 0.0835, 0.2618, 0.3733], ["O", "1a", 0.111, 0.0719, 0.7375], ["O", "1a", 0.1229, 0.2659, 0.8727], ["O", "1a", 0.1228, 0.7501, 0.8768], ["O", "1a", 0.2079, 0.0157, 0.2357], ["O", "1a", 0.229, 0.4953, 0.2463], ["O", "1a", 0.3186, 0.294, 0.6184], ["O", "1a", 0.3205, 0.7585, 0.6186], ["O", "1a", 0.358, 0.7586, 0.1207], ["O", "1a", 0.4709, 0.5161, 0.4906], ["O", "1a", 0.5015, 0.0133, 0.9921], ["O", "1a", 0.5116, 0.4961, 0.9994], ["O", "1a", 0.5846, 0.7715, 0.3628], ["O", "1a", 0.5883, 0.258, 0.3673], ["O", "1a", 0.6116, 0.2719, 0.8558], ["O", "1a", 0.7168, 0.7755, 0.7246], ["O", "1a", 0.7468, 0.0211, 0.233], ["O", "1a", 0.8711, 0.7647, 0.1213], ["O", "1a", 0.9583, 0.5344, 0.5064], ["O", "1a", 0.9581, 0.9851, 0.5085], ["O", "1a", 0.9953, 0.4882, 0.0051]], "relaxed_in": "r²SCAN+U (U = 2.5 eV on Fe)", "starting_structure": "a calculated one from the Materials Project"}, "values": {"refractive_index_at_long_wavelengths": 2.35, "electronic_permittivity": 5.5, "refractive_index_at_589_nm": 2.89, "refractive_index_at_589_nm_by_polarisation": {"at 39° from a": 2.38, "at 40° from c": 2.9, "at 14° from b": 3.33}, "birefringence_at_long_wavelengths": 0.191, "birefringence_at_589_nm": 0.947, "abbe_number": null, "onset_of_direct_absorption_at_1_per_μm_eV": 1.59, "onset_above_band_gap_eV": 0.21, "onset_of_direct_absorption_at_10_per_μm_eV": 2.1, "direct_absorption_at_589_nm_per_μm": 10, "efficiency_of_an_ideal_solar_cell_0.5_μm_thick_by_direct_absorption_percent": 25.2}, "ground_state": {"method": "r²SCAN+U", "program": "dft", "energy_above_hull_meV_per_atom": 22, "magnetic_order": "ferrimagnetic"}, "notes_on_the_results": {"notes": ["Every transition is moved up by 0.79 eV, which makes the least direct gap 1.59 eV, as in HSE06. The band gap in HSE06 is 1.37 eV, and without phonons nothing is absorbed between the two.", "The transition across r²SCAN+U's least direct gap, at the zone-boundary point k = (0, 0.5, 0.5), is forbidden or nearly so: its Kane energy 2|p|²/m is under 0.01 eV. The first transition at that point whose mean Kane energy is 1 eV or more lies 2.64 eV higher.", "Some polarisation reaches 1 per μm at 1.59 eV, and at 1.93 eV all of them do, a spread of 0.34 eV. The first polarisation lies at 8° from a and the last at 41° from b, 81° apart.", "Up to 9 eV, the mean ε₂, smoothed by 0.1 eV, has peaks of 3.8 at 2.2 eV and 5.5 at 4.9 eV.", "Light of 589 nm lies above the direct gap, so the index there is the real part of a complex one, which we haven't tested and which can change fast with the wavelength. The mean index doesn't rise from 656 nm to 486, where it is 2.67 and 2.02, so it has no Abbe number.", "Sunlight (AM1.5G) offers 33.9 mA/cm² above the band gap of 1.37 eV, of which a film 500 nm thick on a mirror, with no reflection at its front, absorbs 25.6 by direct transitions. With only the radiative loss of a perfect absorber with that gap, a film's efficiency would be 25.2%.", "The remaining notes are on the crystal's structure and ground state.", "The crystal's relaxation moved far from the starting structure.", "The crystal's relaxation began in space group P-1 with 37 atoms in the primitive cell, and didn't keep that symmetry."]}, "run_times": {"this_property": ["HSE06 single point with band energies (37 atoms, 16 k-points, bands at 8 k-points, spin-polarised): 2.2 min on 32 vCPUs (AMD EPYC).", "r²SCAN+U single point with independent-particle optics (37 atoms, 84 k-points, 42-point k-mesh for the optics, 360 bands, k·p interpolation between the k-points, spin-polarised): 7.1 min on 16 vCPUs (AMD EPYC).", "r²SCAN+U single point with independent-particle optics (37 atoms, 84 k-points, 1 k-point for the optics, 128 empty bands, spin-polarised): 6.2 min on 16 vCPUs (AMD EPYC).", "Together these used 4.7 vCPU-hours."]}}